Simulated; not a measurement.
{"formula": "YZn", "space_group": "Pnma", "property": "orbital make-up of the electronic states", "method": {"name": "r²SCAN, with Löwdin's projections of the states", "program": "our DFT code", "known_error": "In our tests on 61 crystals, our DFT code and VASP agreed within 0.05 eV on a centre and 1 point on a share nine times in ten, but another choice of orbitals often changes a share by 10 to 60% of itself, and typically moves a centre by 0.1 eV, or by 0.3 for an early metal's d and 0.7 for a metal's p."}, "notes": ["Our DFT code projects the states on free atoms' orbitals, made orthogonal by Löwdin's method, and our own script averages over energy, so counts and shares are approximate.", "A shell's centre is the mean energy of the middle 80% of its filled states, over all its element's atoms, and its marks are the means around their 10% and 90% points. Its count includes its share of the bonds, so a formally empty shell has one too.", "In our tests against measurement (in arXiv:1505.05245 and arXiv:2007.11150), r²SCAN put the d states of Zn and Cd 1.6 to 3.2 eV too high.", "Energies are from the Fermi level, and states are counted down to −17 eV. A shell may have gaps between its marks, so its centre is a mean and needn't be a level. Weight in a distant band can pull a mark far out, and the centre too.", "Densities of states are of both spins, and are converged to about 5%, except beside narrow peaks and in dips. Those at the Fermi level are averaged over about 0.1 eV, so beside a steep edge they take in its tail.", "The rest of the states lies in shells that aren't named, such as most elements' outer s, or in no orbital, as between the atoms. Most metals' empty p shells aren't projected on, so their neighbours' counts and shares take in part of that weight.", "The d shell of Y is wide enough to take in part of the neighbours' states, so its weight in the filled states and at the Fermi level can be too high."], "caution": "The crystal's structure or ground state is in some doubt; see the notes after the results.", "structure": {"cell": {"a": 6.931, "b": 4.501, "c": 5.993}, "sites": [["Y", "4c", 0.1696, 0.25, 0.1331], ["Zn", "4c", 0.0412, 0.25, 0.6292]], "relaxed_in": "r²SCAN", "starting_structure": "a calculated one from the Open Quantum Materials Database"}, "values": {"filled_shells": {"Y 4d": {"electrons_per_atom": 2.4, "centre_eV": -1.48, "lower_mark_eV": -4.6, "upper_mark_eV": -0.2}, "Zn 3d": {"electrons_per_atom": 9.9, "centre_eV": -7.24, "lower_mark_eV": -7.4, "upper_mark_eV": -7.0}}, "states_at_the_fermi_level_per_eV_per_atom": 0.64, "mean_states_per_eV_per_atom_in_ranges_from_the_fermi_level": {"−1.5 to 0 eV": 0.73, "−0.3 to 0 eV": 0.74, "0 to 0.3 eV": 0.61, "0 to 1.5 eV": 0.85}, "shares_at_the_fermi_level_percent": {"Y 4d": 73, "Zn 3d": 1, "the rest": 26}, "states_at_the_fermi_level_per_eV_per_atom_of_its_element": {"Y 4d": 0.94, "Zn 3d": 0.012}}, "ground_state": {"method": "r²SCAN", "program": "our DFT code", "energy_above_hull_meV_per_atom": 26, "magnetic_order": "ferromagnetic"}, "notes_on_the_results": {"notes": ["Within 1.5 eV of the Fermi level the density of states, per eV and atom and averaged over about 0.1 eV, is highest (1.21) at −0.55 eV. It stays above half of that from −0.97 to +0.18 eV. Within 1.5 eV of the Fermi level it is lowest (0.43) at the lower end of that range.", "The remaining notes are on the crystal's structure and ground state.", "The crystal lies 26 meV per atom above another structure of this formula, a measured one (COD 1541248) in space group Pm-3m.", "DFT often gives a metal weak moments that the real one lacks, so this one's may not be real."]}, "run_times": {"this_property": ["Our DFT code, r²SCAN single point with density of states (8 atoms, 240 k-points, 1,650-point k-mesh for the density of states, spin-polarised): 48 s on 16 vCPUs (AMD EPYC)."]}}